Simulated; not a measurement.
{"formula": "La2YbS4", "space_group": "I-42d", "property": "spin–orbit splittings at the band edges", "method": {"name": "r²SCAN with spin–orbit coupling", "program": "dft", "known_error": "In our tests on 11 semiconductors with no atom heavier than tellurium, r²SCAN's split-off energies were typically 5% under the measured ones (in Carrier and Wei, arXiv:cond-mat/0403409), while its gaps are usually too narrow, and its spin splittings have had only one test against measurement (Sakano et al., arXiv:1205.3005)."}, "notes": ["The bands, and so the gap, were made self-consistent with spin–orbit coupling, with no atom moved.", "Coordinates of k are in the reciprocal axes of the conventional cell.", "The remaining notes are on the crystal's structure and ground state.", "r²SCAN binds trivalent Yb too weakly, by about 0.6 eV for each Yb atom beyond its usual error, and divalent YbCl₂ by 0.4, in our tests against measurement.", "r²SCAN puts ytterbium's filled 4f states too high, so the real gap may be much wider than r²SCAN's.", "The ground state's two gaps alone don't show whether spin–orbit coupling has inverted the bands.", "With spin–orbit coupling a gap in r²SCAN is usually too narrow, unless the bands are inverted, so it needn't be nearer the real one than the gap without."], "values": {"r²SCAN_gap_without_the_coupling_eV": 0.41, "r²SCAN_gap_with_the_coupling_eV": 0.12, "valence_top_at": "near k = (0, 0, 0.22)", "conduction_bottom_at": "Γ", "valence_spin_splitting_meV": 0, "conduction_spin_splitting_meV": 0, "conduction_spin_splitting_coefficient_α_eV_Å": "under 0.05"}, "structure": {"cell": {"a": 8.638, "c": 8.705}, "sites": [["La", "8d", 0.3709, 0.25, 0.125], ["Yb", "4a", 0, 0, 0], ["S", "16e", 0.0717, 0.1819, 0.3009]], "relaxed_in": "r²SCAN", "starting_structure": "a calculated one from the Alexandria database"}, "ground_state": {"method": "r²SCAN", "program": "dft", "energy_above_hull_meV_per_atom": 15, "magnetic_order": "none"}, "notes_on_the_results": {"notes": ["Without the coupling, neither edge is a threefold level that lies clear of the other bands, so no split-off energy is given.", "Spins at the valence edge: the band's two branches lie within 1 meV of each other. The edge lies 0.160 Å⁻¹ from Γ, where time reversal makes them meet, and 1.5 meV higher than the band there. That is more than the splitting, so the edge has been moved by something else, and no linear coefficient describes it.", "Spins at the conduction edge: the band's two branches lie within 1 meV of each other. Near Γ they have no splitting that is linear in k, or one with a coefficient under 0.05 eV Å. The fit gives about 0.033, which is too small to be resolved here."]}, "run_times": {"this_property": ["r²SCAN+SOC single point with band energies (14 atoms, 75 k-points, with a search for the band edges over many further k-points): 30 s on 16 vCPUs (AMD EPYC)."]}}